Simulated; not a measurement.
{"formula": "Hg2SnI2", "space_group": "Cmmm", "property": "relaxed structure and formation energy", "method": {"name": "r²SCAN+rVV10", "program": "our DFT code", "known_error": "On layered crystals in our tests, it missed measured formation enthalpies by 0.08 eV per atom and volumes by 1.9% on average. Its competing phases and elements may have used any of our builds. Put on one zero, their energies agreed within 0.13 meV per atom in nine of ten, but about one magnetic run in fifty ended in another state."}, "notes": ["A learned potential took the relaxation's first steps, and DFT finished it. No distortion of lower symmetry was looked for, except any that an order of spins or orbitals brings, so the crystal may be unstable against one.", "The values with spin–orbit coupling rest on a further run, with no atom moved. All the others leave it out. In our tests on six compounds, our DFT code and VASP differed by 0.01 eV per atom on average in the coupling's effect on the formation energy.", "The hull is built from a list of measured and predicted phases of these elements, in the same method. Most of those were relaxed by a learned potential and then loosely by DFT, which in a few left the potential's cell as it was.", "The states at the Fermi level are averaged over about 0.1 eV.", "Our list of phases has no other structure of this formula, so none was compared."], "structure": {"cell": {"a": 8.548, "b": 9.57, "c": 4.402}, "sites": [["Hg", "4g", 0.3358, 0, 0], ["Sn", "2a", 0, 0, 0], ["I", "4j", 0, 0.2312, 0.5]], "relaxed_in": "r²SCAN+rVV10", "before_relaxation": {"source": "a calculated one from the Alexandria database", "space_group": "Cmmm", "cell": {"a": 9.031, "b": 9.793, "c": 4.512}, "sites": [["Hg", "4g", 0.333, 0, 0], ["Sn", "2a", 0, 0, 0], ["I", "4j", 0, 0.2258, 0.5]]}}, "values": {"formation_energy_eV_per_atom": -0.252, "energy_above_hull_meV_per_atom": 62, "cohesive_energy_eV_per_atom": 1.82, "band_gap_eV": 0.0, "states_at_fermi_level_per_eV_per_atom": 0.07, "unenhanced_sommerfeld_coefficient_mJ_per_K2_per_mol_of_atoms": 0.17, "density_g_per_cm3": 7.14, "volume_Å3_per_atom": 36.01, "magnetic_order": "none", "formation_energy_with_spin_orbit_eV_per_atom": -0.227, "band_gap_with_spin_orbit_eV": 0.0, "states_at_fermi_level_with_spin_orbit_per_eV_per_atom": 0.08, "dimensions_of_bonding": 2, "is_polar": false, "nearest_neighbours_Å": {"Hg–Hg": 2.81, "Hg–Sn": 2.87, "Sn–I": 3.12}, "neighbours": {"Hg": "1 Hg at 2.81 Å and 1 Sn at 2.87 Å (Hg–Hg–Sn 180°)", "Sn": "2 Hg at 2.87 Å and 4 I at 3.12 Å", "I": "2 Sn at 3.12 Å (90° apart)"}, "lowest_mixture_of_other_formulas": [{"formula": "SnI2", "space_group": "P3m1", "share_of_atoms": 0.6, "formation_energy_eV_per_atom": -0.523, "structure_is_by_analogy": true}, {"formula": "Hg", "share_of_atoms": 0.4}], "energy_above_that_mixture_meV_per_atom": 62}, "notes_on_the_results": {"notes": ["Through its 4 I, Sn shares edges with 2 Sn. That count leaves out Hg.", "The strongest bonds, judged by their lengths, form layers, and the shortest contact between those is Hg–I at 3.66 Å.", "The formation energy is relative to solid Hg, grey Sn and solid I₂.", "No moments survive from a start with parallel spins.", "It has no gap, as the valence and conduction bands overlap, by at least 0.35 eV.", "With spin–orbit coupling it has no gap, as the valence and conduction bands overlap by at least 0.48 eV. Without it there is none, as they overlap by at least 0.35 eV. The two overlaps come from different k-points, so a change in them needn't all be the coupling's."]}, "run_times": {"relaxation_and_ground_state": ["The learned potential PET-MAD, first guess at the structure, which DFT may not use (5 atoms): 11 s on 4 vCPUs (AMD EPYC).", "Our DFT code, r²SCAN+rVV10 single point (5 atoms, 54 k-points, spin-polarised): 10 s on 4 vCPUs (Intel Xeon).", "Our DFT code, r²SCAN+rVV10 relaxation (5 atoms, 54 k-points, 7 steps): 7 s on 4 vCPUs (AMD EPYC).", "Our DFT code, r²SCAN+rVV10 relaxation, 2 runs (5 atoms): 9 s (216 k-points, 7 steps) and 14 s (512 k-points, 6 steps) on 16 vCPUs (Intel Xeon).", "Our DFT code, r²SCAN+rVV10 single point with band energies, 2 runs (5 atoms, 252 k-points): 10 s (bands at 202 k-points) and 13 s (bands at 674 k-points) on 16 vCPUs.", "Our DFT code, r²SCAN+rVV10 single point with band energies (5 atoms, 252 k-points, bands at 31 k-points): 7 s on 4 vCPUs (AMD EPYC).", "Our DFT code, r²SCAN+rVV10 single point with density of states (5 atoms, 147 k-points, 1,176-point k-mesh for the density of states): 6 s on 16 vCPUs (AMD EPYC).", "Our DFT code, r²SCAN+rVV10+SOC single point with density of states (5 atoms, 147 k-points, 1,176-point k-mesh for the density of states): 67 s on 16 vCPUs (Intel Xeon).", "Our DFT code, r²SCAN+rVV10+SOC single point with band energies (5 atoms, 147 k-points, bands at 12 k-points): 15 s on 16 vCPUs (Intel Xeon).", "Together these used 38 vCPU-minutes."]}}